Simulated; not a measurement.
{"formula": "Sm4O4Se3", "space_group": "Amm2", "property": "phonon spectrum", "method": {"name": "harmonic phonons by finite displacements in r²SCAN", "program": "Our DFT code for the forces and phonopy 4.13 for the interpolation, with our own scripts for the force constants and sums", "known_error": "In our tests of r²SCAN on insulators without moments, the highest optical frequency at Γ, without any longitudinal shift, was typically 1.3% from the measured one (91 crystals) and the entropy at 298 K 1.2% (62), with nine in ten within about 6 and 4%, but one soft polar mode was 30% too low."}, "notes": ["The force constants are from frozen waves at 6 distinct wavevectors, on a superlattice that is at least 7 Å across.", "The LO–TO splitting is from Born charges and ε∞ found by perturbation theory in our DFT code with r²SCAN.", "The optical frequencies at Γ are without the shift of the longitudinal modes.", "On a superlattice under 10 Å across the displacements may be off by 5% or more, since it has few of the long waves on which they rest.", "The sums over the modes are given whether or not the crystal survives to each temperature, and leave out anharmonicity and thermal expansion.", "The sums also lack the part of the 4f electrons that are held in the core.", "An instability between the calculated wavevectors could be missed, as could a weak one to a uniform strain.", "The Debye temperature is that of a Debye spectrum with the same mean frequency, and can lie far from the usual one, which rests on the sound waves.", "The dispersion's lines are in the reciprocal axes of the conventional cell, and run from Γ up to the wave that doubles the primitive cell. A point with * is interpolated, which is least sure for the lowest branches, and can make a real mode imaginary. At ζ = 0 the longitudinal modes have their shift for that direction. On a superlattice under 10 Å across, a low mode with * can be off by half or more, as one was in our test of HfVGe.", "Wavevectors q are in the reciprocal axes of the conventional cell.", "Our tests of these vibrations against measurement had no crystal with a partly filled 4f shell in the core.", "The remaining notes are on the crystal's structure and ground state.", "Sm is calculated as trivalent, with its 4f electrons held in the core, so their moment and levels are left out. Its PAW file is pslibrary's, regenerated with an added f projector that was set by agreement with VASP.", "Sm's empty 4f level may really lie below the conduction band, and narrow the gap.", "The gap in r²SCAN is typically 20 to 30% too narrow, by our tests."], "structure": {"cell": {"a": 8.408, "b": 3.945, "c": 12.737}, "sites": [["Sm", "2a", 0, 0, 0], ["Sm", "2b", 0.5, 0, 0.0168], ["Sm", "4c", 0.2369, 0, 0.6807], ["O", "2a", 0, 0, 0.5871], ["O", "2b", 0.5, 0, 0.6145], ["O", "4c", 0.2442, 0, 0.0854], ["Se", "2a", 0, 0, 0.3108], ["Se", "4c", 0.3531, 0, 0.3539]], "relaxed_in": "r²SCAN", "starting_structure": "a measured one from the Crystallography Open Database"}, "values": {"has_imaginary_modes": false, "highest_frequency_cm-1": 576, "optical_frequencies_at_gamma_cm-1": [49, 69, 90, 91, 98, 100, 117, 122, 128, 128, 134, 135, 141, 150, 184, 186, 192, 220, 326, 344, 347, 360, 365, 410, 416, 443, 470, 487, 493, 514], "highest_longitudinal_frequency_at_gamma_cm-1": 533, "frequencies_at_zone_boundary_cm-1": {"q = (0, 0, 1)": [24, 52, 54, 76, 79, 81, 83, 97, 100, 112, 122, 123, 131, 131, 134, 138, 158, 182, 186, 203, 224, 330, 346, 350, 363, 379, 411, 417, 467, 484, 495, 505, 533], "q = (0, 1/2, 1/2)": [28, 83, 96, 100, 104, 114, 117, 117, 120, 122, 125, 130, 138, 145, 151, 169, 179, 197, 203, 206, 216, 316, 319, 323, 342, 374, 380, 400, 422, 476, 494, 541, 576], "q = (1/2, 0, 0)": [34, 47, 48, 49, 80, 86, 94, 95, 111, 116, 123, 126, 133, 134, 145, 149, 156, 167, 175, 192, 229, 340, 353, 357, 382, 383, 412, 435, 462, 469, 491, 500, 503], "q = (1/2, 0, 1)": [66, 67, 74, 74, 78, 78, 81, 84, 92, 118, 120, 129, 129, 131, 142, 158, 160, 165, 179, 192, 227, 339, 357, 360, 384, 413, 419, 429, 435, 439, 493, 510, 511], "q = (1/2, 1/2, 1/2)": [70, 83, 97, 98, 104, 112, 119, 120, 120, 124, 128, 138, 139, 146, 154, 165, 182, 189, 196, 204, 223, 322, 329, 346, 348, 351, 373, 375, 388, 512, 517, 528, 570]}, "dispersion_cm-1": {"(ζ, 0, 0)": {"ζ = 0": [0, 0, 0, 60, 69, 90, 91, 98, 100, 117, 128, 128, 129, 135, 141, 141, 155, 184, 187, 192, 220, 344, 347, 347, 365, 407, 410, 416, 443, 470, 488, 493, 514], "ζ = 1/4*": [17, 27, 48, 63, 66, 77, 96, 102, 105, 117, 124, 126, 134, 136, 143, 143, 153, 178, 180, 193, 224, 340, 351, 353, 372, 394, 426, 429, 430, 478, 490, 492, 512], "ζ = 1/2": [34, 47, 48, 49, 80, 86, 94, 95, 111, 116, 123, 126, 133, 134, 145, 149, 156, 167, 175, 192, 229, 340, 353, 357, 382, 383, 412, 435, 462, 469, 491, 500, 503]}, "(0, ζ, 0)": {"ζ = 0": [0, 0, 0, 49, 70, 90, 91, 98, 112, 122, 128, 128, 133, 134, 135, 141, 150, 184, 186, 192, 220, 326, 344, 360, 365, 408, 410, 443, 470, 472, 487, 514, 514], "ζ = 1/2*": [28, 88, 92, 96, 104, 114, 116, 117, 120, 122, 125, 132, 139, 146, 151, 169, 180, 196, 203, 206, 216, 316, 319, 323, 342, 375, 379, 400, 422, 477, 494, 541, 576], "ζ = 1": [24, 52, 54, 76, 79, 81, 83, 97, 100, 112, 122, 123, 131, 131, 134, 138, 158, 182, 186, 203, 224, 330, 346, 350, 363, 379, 411, 417, 467, 484, 495, 505, 533]}, "(0, 0, ζ)": {"ζ = 0": [0, 0, 0, 49, 69, 90, 91, 98, 100, 117, 122, 128, 132, 134, 135, 150, 170, 184, 186, 192, 221, 326, 345, 347, 360, 368, 410, 416, 470, 487, 493, 514, 533], "ζ = 1/2*": [16, 33, 52, 55, 72, 85, 87, 94, 99, 114, 123, 130, 132, 134, 134, 152, 154, 183, 186, 199, 222, 328, 346, 348, 361, 373, 410, 416, 468, 486, 494, 510, 533], "ζ = 1": [24, 52, 54, 76, 79, 81, 83, 97, 100, 112, 122, 123, 131, 131, 134, 138, 158, 182, 186, 203, 224, 330, 346, 350, 363, 379, 411, 417, 467, 484, 495, 505, 533]}}, "density_of_states": {"bin_width_cm-1": 40, "percent_of_modes": [1, 9, 16, 22, 11, 4, 0, 1, 10, 7, 4, 3, 7, 3, 1]}, "mean_frequency_cm-1": 234, "mean_frequency_by_element_cm-1": {"Sm": 136, "O": 410, "Se": 131}, "debye_temperature_of_the_mean_frequency_K": 449, "widest_gap_cm-1": 84, "branch_groups": [{"branches": 20, "range_cm-1": [0, 206], "kinetic_energy_percent": {"Sm": 58, "Se": 40}}, {"branches": 1, "range_cm-1": [216, 229], "kinetic_energy_percent": {"Se": 94}}, {"branches": 12, "range_cm-1": [313, 576], "kinetic_energy_percent": {"O": 97}}], "zero_point_energy_meV_per_atom": 43.6, "vibrational_free_energy_meV_per_atom": {"50 K": 43, "100 K": 40, "200 K": 23, "298 K": -2, "600 K": -121, "1000 K": -337}, "vibrational_entropy_J_per_K_mol_atoms": {"50 K": 3.2, "100 K": 9.8, "200 K": 21.0, "298 K": 29.2, "600 K": 45.4, "1000 K": 57.8}, "isochoric_heat_capacity_J_per_K_mol_atoms": {"50 K": 6.3, "100 K": 12.8, "200 K": 19.2, "298 K": 21.8, "600 K": 24.1, "1000 K": 24.6}, "isochoric_specific_heat_at_298_K_J_per_g_K": 0.266, "mean_on_site_force_constant_N_per_m": {"Sm": 203, "O": 166, "Se": 91}, "rms_displacement_along_one_axis_at_298_K_Å": {"Sm": 0.074, "O": 0.081, "Se": 0.101}, "rms_displacement_along_one_axis_at_0_K_Å": {"Sm": 0.032, "O": 0.054, "Se": 0.044}, "rms_displacement_by_axis_at_298_K_Å": {"Sm": {"a": 0.077, "b": 0.068, "c": 0.078}, "O": {"a": 0.079, "b": 0.072, "c": 0.091}, "Se": {"a": 0.119, "b": 0.092, "c": 0.089}}}, "ground_state": {"method": "r²SCAN", "program": "our DFT code", "energy_above_hull_meV_per_atom": 0, "magnetic_order_without_4f_moments": "none"}, "notes_on_the_results": {"notes": ["The zone's boundary is listed only where a wave doubles the cell. The softest mode there has 66% of its kinetic energy on Sm and 27% on Se, and moves the atoms mostly along a. Sm moves furthest."]}, "run_times": {"this_property": ["Our DFT code, r²SCAN single point, 23 runs (11 atoms, 128 k-points): 33 to 63 s each on 4 vCPUs (AMD EPYC), summing to 19 min.", "Our DFT code, r²SCAN single point, 71 runs (22 atoms, 64 k-points): 17 to 39 s each on 16 vCPUs (AMD EPYC), summing to 36 min.", "Our DFT code, r²SCAN DFPT permittivity and Born charges with their ground state (11 atoms, 96 k-points, 1,792-point k-mesh for the field's response in a reduced basis): 7.3 min on 32 vCPUs (AMD EPYC).", "phonopy, phonon spectrum and thermal properties from given force constants (11 atoms): 3 s on 4 vCPUs (AMD EPYC).", "phonopy, phonon density of states from given force constants (11 atoms): 2 s on 4 vCPUs (AMD EPYC).", "phonopy, phonon dispersion from given force constants (11 atoms): 2 s on 4 vCPUs (AMD EPYC).", "Together these used 15 vCPU-hours."]}}